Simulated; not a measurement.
{"formula": "SrSiO3", "space_group": "C2/c", "property": "point defect", "of": {"defect": "Sr vacancy", "site": ["Sr", "4c", 0.25, 0.25, 0]}, "method": {"name": "r²SCAN supercell at one k-point, searched from several starting structures in PBEsol, corrected for its size, and set against HSE06's band edges", "program": "VASP 6.6.1, with our DFT code for the band edges and the permittivity, and pydefect 0.10.1 for the correction", "known_error": "This sort of defect wasn't checked systematically, but donors' levels deeper than 0.1 eV were 0.4 eV from measured ones on average, and anion vacancies' 0.6 eV, and localised holes were up to 0.8 eV too deep; formation energies were 0.5 eV off for Schottky and Frenkel pairs, nearly all in halides, and a like calculation of neutral oxygen vacancies was 0.8 eV off."}, "notes": ["At a charge of 0 or above, the vacancy's holes can bond the anions around it in many ways. So further starting structures brought those anions together, or moved one towards the empty site. The most promising new structures, if any, were also relaxed in r²SCAN, and count where it finds them clearly lower. A still lower one isn't ruled out.", "The remaining notes are on the crystal's structure and ground state.", "The gap in r²SCAN is typically 20 to 30% too narrow, by our tests."], "caution": "Some of these results are doubtful; see the notes after them.", "structure": {"cell": {"a": 12.346, "b": 7.152, "c": 10.892, "beta": 111.61}, "sites": [["Sr", "4c", 0.25, 0.25, 0], ["Sr", "8f", 0.0869, 0.2404, 0.4991], ["Si", "4e", 0, 0.8316, 0.25], ["Si", "8f", 0.1239, 0.4579, 0.2463], ["O", "4e", 0, 0.3686, 0.25], ["O", "8f", 0.0472, 0.0654, 0.8892], ["O", "8f", 0.1067, 0.3105, 0.7482], ["O", "8f", 0.127, 0.4079, 0.105], ["O", "8f", 0.2224, 0.4059, 0.3846]], "relaxed_in": "r²SCAN", "starting_structure": "a measured one from the Crystallography Open Database"}, "values": {"host_band_gap_eV": 6.42, "stable_charges": [0, -1, -2], "further_charges_may_be_stable": true, "transition_levels": [{"charges": "0/-1", "above_valence_band_eV": null, "below_conduction_band_eV": null}, {"charges": "-1/-2", "above_valence_band_eV": 2.43, "below_conduction_band_eV": 3.99, "kind": "hole localised at the defect"}], "formation_energy_with_fermi_level_at_valence_band_top_eV": {"0": null, "-1": 5.98, "-2": 8.41}, "formation_energy_with_fermi_level_in_mid_gap_eV": 1.99, "growth_for_these_energies": {"favours_the_defect": "most", "chemical_potentials_from_elements_at_0_K_eV": {"Sr": -6.19}, "in_equilibrium_with": ["O₂ gas at 1000 K and 1 bar", "solid SiO₂ from the Materials Project"]}, "opposite_growth": {"chemical_potentials_from_elements_at_0_K_eV": {"Sr": -1.91}, "in_equilibrium_with": ["elemental Si", "solid Sr₂SiO₄ from the Materials Project"], "adds_to_formation_energy_eV": 4.28}, "unpaired_electrons": {"-1": 1, "-2": 0}, "capture_of_a_carrier": {"charge_before": -1, "captures": "electron", "zero_phonon_line_eV": 3.99, "relaxation_energy_eV": 1.37, "mean_phonon_energy_meV": 79, "huang_rhys_factor": 17.2, "classical_barrier_to_nonradiative_capture_eV": 1.26, "emission_peak_if_radiative_eV": 2.63, "emission_width_at_300_K_eV": 0.81}}, "ground_state": {"method": "r²SCAN", "program": "our DFT code", "energy_above_hull_meV_per_atom": 0, "magnetic_order": "none"}, "notes_on_the_results": {"notes": ["Charges from +2 to −2 were calculated, in a supercell of 90 atoms whose images lie 10.9 Å apart. There, at one mean-value k-point, away from Γ, VASP relaxed 45 defect structures with PBEsol, and then, with r²SCAN, the best at each charge that the defect held. A relaxation stops, often at its first step in the second functional, once it is predicted to gain under 4 meV more in the first or 8 meV in the second, and that gain is counted. One that runs out of steps may have up to 50 meV left. The size correction (after Kumagai and Oba) uses a static permittivity of 6.4 to 7.6 by axis. Of two sites it is on the one that is lowest at a charge of −2, by 0.06 eV in PBEsol. Its other charges were started only there, and on another site its levels may differ.", "Aligned by the mean electrostatic potential, HSE06's valence-band top lies 0.80 eV below r²SCAN's, and its conduction-band bottom 0.29 eV above r²SCAN's, whose gap is 5.32 eV with the supercell's settings. Unless it is said below, a deep level stays put while those edges move, so its depth changes by that edge's shift.", "The level (0/−1) isn't given: a further hole may well be held like the one before it, but this method can't show how deeply. At the level (−1/−2) the hole is localised on a single O (one with 1 Si and 2 Sr neighbours). Its energy is taken from the orbital that it empties, in the distorted cell with that orbital filled, since r²SCAN would spread it out, and moves with the valence-band top from r²SCAN to HSE06. It isn't known whether the defect can turn positive.", "At a charge of −2, its 8 nearest O (at first 2.48 to 2.73 Å away) move by up to 0.3 Å outwards. At a charge of −1 the defect has the localised hole. 85% of its orbital is on one O. The O's bond to Si, of 1.58 Å, lengthens by 0.08 Å, and its 2 bonds to Sr, of 2.57 Å, lengthen by 0.27 Å. The O moves 0.24 Å relative to those neighbours.", "At a charge of −1 the defect can capture an electron from the conduction-band bottom, which frees 3.99 eV. The atoms then move, by 3.0 amu^½ Å in mass-weighted distance, and give 1.37 eV to phonons, so the emission peaks at 2.63 eV. Of that relaxation, 0.42 eV is the correction for the cell's size, mostly for the ions' polarisation beyond it. The motion and its forces are only those within the cell. By the forces that set off that motion, the phonons' mean energy is 79 meV, and so the Huang–Rhys factor is 17. That makes the band 0.77 eV wide at half its height in the cold, and 0.81 eV at 300 K. The two states' parabolas cross 1.3 eV up, which is the classical barrier to capture without light. Any error in HSE06's gap passes into these energies. Stiff modes rule the phonons' mean energy, so the Huang–Rhys factor is a lower bound. In our tests in GaN, this method's emission peaks were 0.15 to 0.9 eV too low.", "These further numbers aren't settled. States at a charge of +1 and 0 aren't counted, since this method can't put a further, loosely held hole on the same footing as the trapped first one. If they are counted, then by r²SCAN's own states, at +2, +1, 0, −1 and −2, without the trapped one, the metastable (0/−1) lies 0.40 eV above the valence-band top, and (+1/−1) lies 0.64 eV above the valence-band top. A carrier in a wide orbital is counted from its band edge there, and moves with it from r²SCAN to HSE06. The energy of so spread a hole depends on the cell. At its one k-point, the perfect crystal's highest filled level lies 0.01 eV below the valence-band top.", "By this method a hole also traps itself in the perfect crystal, by 0.90 eV, so no more than the rest of its depth binds it to the defect.", "These numbers aren't settled, and are only for information. With the Fermi level at the valence-band top, the formation energy came out at 5.73 eV or less at a charge of 0. A bound isn't a run's energy, but that of the next charge with a weakly bound carrier added.", "O₂ is taken as no richer than at 1000 K and 1 bar, and all else is at 0 K. With the Fermi level less than 2.21 eV below the conduction-band bottom its energy is below zero, so it would form until it had pushed the Fermi level back.", "HSE06 often makes so wide a gap too narrow, by a few tenths of an eV or, in the widest, by over 2 eV, so levels may lie further from one edge or both than is given, and one just inside the true gap may be missed. The edges' error also passes into the formation energies of charged states, and of those with a shallow or localised carrier."]}, "run_times": {"this_property": ["Our DFT code, r²SCAN single point (30 atoms, 24 k-points): 13 s on 4 vCPUs (AMD EPYC).", "Our DFT code, HSE06 single point with band energies (30 atoms, 15 k-points, bands at 1 k-point): 87 s on 16 vCPUs (AMD EPYC).", "Our DFT code, r²SCAN single point with band energies (30 atoms, 48 k-points, bands at 4 k-points): 8 s on 16 vCPUs (AMD EPYC).", "Our DFT code, r²SCAN DFPT Γ-point phonons, permittivity and Born charges with their ground state (30 atoms, 24 k-points, further k-points of its own for the field's response): 66 s on 16 vCPUs (AMD EPYC).", "pydefect, finite-size charge corrections, 45 runs: 2 to 4 s each on 4 vCPUs, summing to 1.9 min.", "Its runs, timed or not, include those on the perfect crystal, and any on an element, but not those behind its hull of competing phases."]}}